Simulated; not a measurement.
{"material": "amorphous Ta₅₈Bi₃₄Ti₈ oxide", "nominal_atomic_percent": {"Bi": 10.9, "O": 67.95, "Ta": 18.59, "Ti": 2.56}, "how_its_cells_were_made": "The learned potential PET-MAD-S 1.6 cooled 6 melts of about 102 atoms (starting temperature 4300 to 4500 K) at 95 to 99 K/ps, with its pressure corrected to DFT's, to 45% of their starting temperature, and then to 300 K in a few ps. VASP, in r²SCAN+rVV10 without spin, then relaxed each glass's atoms and volume at 0 K. Springs kept the hot anions from pairing. So fast a quench leaves more disorder than a real glass has, and the composition may really crystallise or unmix.", "cell": "Number 2 of 6. One cell's values scatter about the glass's.", "atoms_in_the_cell": {"Bi": 11, "O": 68, "Ta": 19, "Ti": 2}, "structure": {"method": "A learned potential's quench, last relaxed in r²SCAN+rVV10 by our DFT code.", "cubic_cell_side_angstrom": 11.576, "positions_angstrom": {"Bi": [[0.97, 6.15, 3.84], [5.63, 10.2, 7.61], [3.75, 0.81, 5.16], [2.82, 4.59, 6.85], [8.14, 3.47, 3.23], [1.71, 0.22, 1.36], [2.15, 9.84, 9.74], [5.35, 10.98, 0.36], [5.75, 3.45, 11.47], [10.57, 9.72, 0.55], [4.02, 6.97, 1.91]], "O": [[10.19, 2.68, 4.15], [11.27, 2.41, 6.96], [11.46, 7.4, 2.39], [8.02, 3.26, 10.29], [10.49, 4.33, 8.83], [7.66, 11.4, 8.49], [9.78, 3.38, 1.8], [2.55, 11.54, 3.69], [0.53, 10.85, 11.35], [9.66, 9.77, 10.14], [2.58, 2.39, 7.0], [8.85, 2.42, 7.94], [4.71, 6.4, 5.87], [10.59, 2.86, 10.99], [2.43, 7.04, 6.44], [6.31, 4.33, 5.67], [11.29, 7.94, 11.25], [0.83, 9.33, 7.92], [10.76, 10.55, 4.94], [3.74, 6.99, 10.2], [7.28, 10.66, 5.75], [6.14, 10.02, 10.24], [4.89, 8.66, 0.41], [11.05, 0.34, 8.26], [7.21, 4.89, 8.16], [4.39, 9.47, 5.9], [7.79, 6.0, 4.02], [6.22, 1.32, 10.73], [2.89, 5.26, 2.99], [8.55, 10.93, 3.64], [0.88, 3.48, 4.34], [7.5, 1.97, 5.44], [0.87, 2.2, 9.22], [3.79, 2.71, 4.24], [7.48, 4.08, 1.09], [9.26, 6.87, 9.09], [2.91, 4.63, 8.98], [0.73, 10.2, 2.54], [10.47, 5.38, 4.34], [2.46, 11.53, 8.52], [3.64, 4.56, 0.32], [2.08, 6.78, 0.69], [5.36, 4.8, 3.04], [3.42, 11.08, 11.27], [11.49, 1.23, 2.09], [7.47, 1.58, 2.69], [5.38, 0.16, 3.9], [9.98, 5.65, 11.48], [6.43, 8.34, 8.24], [0.73, 4.88, 6.42], [4.08, 9.14, 8.85], [9.32, 0.97, 9.91], [6.53, 6.78, 10.18], [1.97, 2.77, 2.05], [8.93, 8.24, 4.37], [9.13, 4.44, 6.15], [1.32, 0.24, 5.89], [0.3, 4.85, 1.98], [5.28, 7.56, 3.83], [6.33, 2.34, 8.0], [7.93, 6.9, 6.59], [10.77, 7.43, 6.07], [9.36, 9.78, 7.14], [0.77, 5.36, 10.69], [1.62, 8.99, 5.25], [4.83, 2.5, 1.51], [0.53, 6.73, 8.46], [2.83, 7.88, 3.42]], "Ta": [[5.28, 8.25, 10.16], [7.16, 0.53, 4.23], [7.55, 6.7, 8.49], [9.2, 3.95, 0.07], [1.0, 10.51, 4.41], [10.98, 3.72, 5.67], [9.01, 9.89, 5.21], [1.35, 1.13, 7.61], [10.6, 2.38, 9.1], [2.7, 5.51, 10.6], [7.49, 1.57, 9.32], [3.61, 3.51, 2.59], [0.01, 2.97, 2.67], [3.68, 7.93, 5.19], [0.18, 6.48, 0.81], [7.49, 3.44, 6.85], [9.54, 10.84, 8.7], [9.26, 6.56, 5.28], [5.96, 5.83, 4.46]], "Ti": [[0.79, 7.88, 6.99], [10.89, 5.96, 9.47]]}}, "density": {"method": "The volume that VASP's r²SCAN+rVV10 gave after the learned potential's quench.", "known_error": "It was 4% from the measured density (root mean square) in 45 oxide glasses and dense films.", "g_per_cm3": 7.41}, "thermal_conductivity": {"method": "Calculated by the harmonic theory of Allen and Feldman, in r²SCAN+rVV10 without spin, by our plane-wave PAW DFT code. That relaxed the cell's atoms again at its volume, to 0.003 eV/Å, and found its force constants by perturbation theory, at 500 eV and Γ. They were interpolated to 4×4×4 wavevectors, with the long-ranged forces of the Born charges. A mode's diffusivity sums its couplings to the others by the heat flux, and we gave that sum's delta function a Gaussian's standard deviation of 1 meV, which is four spacings of the lower half of the modes. The modes have Bose–Einstein statistics, and the structure is frozen at every temperature. Anharmonicity, the long free paths of sound waves, any electrons' heat and a film's interfaces are left out.", "known_error": "It usually reads low, and it failed its check on films. For about 55 bulk oxide glasses at room temperature, it gave a median 0.8 of the measured value, and 0.65 to 1.1 for eight in ten. About a quarter of those were measured as diffusivities, which we multiplied by our own heat capacities. For 19 oxide and nitride films the median was 0.8 too, but that range was 0.5 to 1.6, and it predicted the changes between one laboratory's films no better than assuming none. In–Zn and In–Ga–Zn oxides read 0.45 to 0.75, and no oxide of Hf or Zr could be checked. Other temperatures are nearly unchecked, and the cold values can be much lower still, as Si₃N₄'s was at 100 K.", "at_300_k_w_per_m_k": 0.51, "along_x_y_and_z_at_300_k_w_per_m_k": [0.544, 0.496, 0.49], "by_temperature_w_per_m_k": {"100 K": 0.272, "150 K": 0.359, "200 K": 0.425, "250 K": 0.474, "300 K": 0.51, "400 K": 0.557, "500 K": 0.584, "600 K": 0.601}}, "dielectric_response": {"method": "Perturbation theory in r²SCAN+rVV10 by our DFT code, on a shifted 2×2×2 mesh, with the ions' part from the harmonic modes at Γ. One soft mode can dominate that part in a cell.", "known_error": "These weren't themselves checked against measurements. In 356 oxide cells both constants were a median 2% above those of a method in VASP, whose static constant erred by about 25% against measured oxides. That one was 1.6 to 1.8 times too high for five of nine films with much La or Zr, and only 0.4 to 0.6 of the four highest measured constants, those of Nb₂O₅, SrTa₂O₆, LaLuO₃ and a bismuth borate.", "electronic_dielectric_constant": 4.33, "static_dielectric_constant": 28.1, "mean_born_charges_e": {"Bi": 4.22, "O": -2.45, "Ta": 5.8, "Ti": 5.0}}, "run_times": ["r²SCAN+rVV10 relaxation, perturbation theory with a field and Allen–Feldman sums in our DFT code (100 atoms): 800 s on 16 vCPUs (AMD EPYC)."]}